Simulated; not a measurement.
{"formula": "LaAsO4", "space_group": "P2_1/c", "property": "orbital make-up of the electronic states", "method": {"name": "r²SCAN, with Löwdin's projections of the states", "program": "our DFT code", "known_error": "In our tests on 61 crystals, our DFT code and VASP agreed within 0.05 eV on a centre and 1 point on a share nine times in ten, but another choice of orbitals often changes a share by 10 to 60% of itself, and typically moves a centre by 0.1 eV, or by 0.3 for an early metal's d and 0.7 for a metal's p."}, "notes": ["Our DFT code projects the states on free atoms' orbitals, made orthogonal by Löwdin's method, and our own script averages over energy, so counts and shares are approximate.", "A shell's centre is the mean energy of the middle 80% of its filled states, over all its element's atoms, and its marks are the means around their 10% and 90% points. Its count includes its share of the bonds, so a formally empty shell has one too.", "What a shell has below the lowest energy that is counted, as in the 2s bands of N, O and F, is left out, so its count can be short.", "Energies are from the valence-band top, and states are counted down to −12 eV, or −17 for As 4s. A shell may have gaps between its marks, so its centre is a mean and needn't be a level. Weight in a distant band can pull a mark far out, and the centre too.", "The shares of the highest filled and the lowest empty state are means over any states that are degenerate with them. Those within 0.3 eV can differ, since a flatter band nearby can outweigh that state.", "The rest of the states lies in shells that aren't named, such as most elements' outer s, or in no orbital, as between the atoms. At the lowest empty state it is so large that the named shells are a poor description. Most metals' empty p shells aren't projected on, so their neighbours' counts and shares take in part of that weight.", "The d shell of La is wide enough to take in part of the neighbours' states, so its weight in the filled states can be too high.", "The f shell of La is empty in the free atom, so its count is mixed in from other states, and its weight in the filled states depends much on the projection.", "r²SCAN puts the empty f levels of La too low, so their share of the lowest empty states can be too high.", "The remaining notes are on the crystal's structure and ground state.", "The gap in r²SCAN is typically 20 to 30% too narrow, by our tests."], "structure": {"cell": {"a": 6.777, "b": 7.234, "c": 8.448, "beta": 126.32}, "sites": [["La", "4e", 0.1829, 0.1544, 0.2823], ["As", "4e", 0.3094, 0.6632, 0.1958], ["O", "4e", 0.1067, 0.6597, 0.6103], ["O", "4e", 0.1791, 0.0019, 0.7471], ["O", "4e", 0.3416, 0.6086, 0.0174], ["O", "4e", 0.3986, 0.2142, 0.1195]], "relaxed_in": "r²SCAN", "starting_structure": "a calculated one from the Materials Project"}, "values": {"filled_shells": {"La 5d": {"electrons_per_atom": 1.0, "centre_eV": -2.55, "lower_mark_eV": -5.1, "upper_mark_eV": -0.8}, "La 4f": {"electrons_per_atom": 0.2, "centre_eV": -1.57, "lower_mark_eV": -4.5, "upper_mark_eV": -0.4}, "As 4s": {"electrons_per_atom": 0.5, "centre_eV": -7.59, "lower_mark_eV": -9.1, "upper_mark_eV": -7.3}, "As 4p": {"electrons_per_atom": 1.2, "centre_eV": -4.19, "lower_mark_eV": -4.7, "upper_mark_eV": -3.0}, "O 2p": {"electrons_per_atom": 4.9, "centre_eV": -1.87, "lower_mark_eV": -4.9, "upper_mark_eV": -0.4}}, "shares_within_0.3_eV_of_the_valence_band_top_percent": {"O 2p": 96, "La 5d": 1, "La 4f": 1, "the rest": 2}, "shares_within_0.3_eV_of_the_conduction_band_bottom_percent": {"La 4f": 23, "As 4s": 18, "O 2p": 17, "La 5d": 3, "the rest": 39}, "shares_of_the_highest_filled_state_percent": {"O 2p": 98, "La 4f": 1, "the rest": 2}, "shares_of_the_lowest_empty_state_percent": {"As 4s": 19, "O 2p": 18, "La 4f": 5, "La 5d": 2, "the rest": 56}}, "ground_state": {"method": "r²SCAN", "program": "our DFT code", "energy_above_hull_meV_per_atom": 0, "magnetic_order": "none"}, "run_times": {"this_property": ["Our DFT code, r²SCAN single point with density of states (24 atoms, 4×4×4 k-mesh, 576-point k-mesh for the density of states): 49 s on 16 vCPUs (AMD EPYC)."]}}